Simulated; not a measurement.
{"material": "amorphous SiO₂/largely crystalline HfO₂ with an oxide layer of 75% Pb and 25% Sr", "family": "dipole layers between amorphous silica and largely crystalline hafnia", "design": {"dopant": "Pb", "codopant": "Sr", "share": 25}, "added_cations_1e14_per_cm2": {"Pb": 5.44, "Sr": 1.81}, "method": "Learned potentials made this structure. NEP89 quenched the two films, and PET-MAD relaxed them, and then, with every mass set to 25 u, melted the middle of the stack at 5000 K, held it at 3200 K for 4.5 ps, cooled it to 1400 K in 9 ps and then to 100 K, and relaxed it. r²SCAN at 500 eV (PAW, Γ point, dipole correction) then relaxed it for up to 12 steps, towards 0.12 eV/Å. Atoms tagged 0 stayed where the potentials put them, and those tagged 2 moved as one body. The undoped stacks' and crystalline oxides' values were calculated beforehand in the DFT code, with the same PAW files. A threshold shift is the vacuum step of a blank, which is the same stack with a layer of HfO₂, less this stack's.", "check_against_measurements": "This method missed its check: for six elements, differences between mean shifts were 0.32 V off, where 0.25 was allowed and predicting no change gives 0.44. That supports a large change's direction, and not its size. The other quantities are unchecked. No measured shift was compared for Pb. Measured with Sr alone, in other stacks: the most negative of five caps of unknown dose (Kirsch et al., Applied Physics Letters, 2008), whose shifts were 0.25 to 0.6 V in size (Sivasubramani et al., VLSI Symposium 2007).", "limits": "There is no silicon channel, gate metal or fixed charge, and the layer was put at the interface by hand. The potentials have no explicit long-range electrostatics. PET-MAD's energies favour large dipoles more than r²SCAN's do, so it probably exaggerates differences between layers. The slab's free faces can set its gap. The melt's height is fixed by an assumed volume for each oxide, which the added thickness mostly repeats.", "note": "This is one small glass. Its step scatters from glass to glass by 0.6 to 1.2 V, depending on the layer, so only the mean of many is a prediction. A state's shares are as the DFT code divides it among the atoms, and another division would give other shares.", "zero_of_the_shifts": "The blank only adds HfO₂ to HfO₂, which should shift nothing, yet its vacuum step lies 0.26 ± 0.05 V from that of the stack with no layer, for an unknown cause. So the zero of these shifts is unsure by about that much, and those from the blank were mostly more negative than the measured ones.", "threshold_shift_of_all_cells_V": {"mean": -1.01, "standard_error": 0.082, "cells": 128, "mean_from_the_stack_with_no_layer": -0.745}, "r2SCAN": {"vacuum_step_hafnia_less_silica_eV": 0.74, "slab_gap_eV": 2.106, "highest_filled_state_shares": {"O": 0.74, "Si": 0.0, "Hf": 0.02, "Pb": 0.23, "Sr": 0.01}, "lowest_empty_state_shares": {"O": 0.4, "Si": 0.04, "Hf": 0.0, "Pb": 0.56, "Sr": 0.0}, "threshold_shift_V": -2.129, "largest_force_left_eV_per_angstrom": 0.297, "dopants": {"Pb": {"effective_coordination_number": 3.2, "oxygen_bond_angstrom": 2.334, "share_of_its_oxygens_on_Si": 0.5, "share_of_its_oxygens_on_Hf": 0.44}, "Sr": {"effective_coordination_number": 5.63, "oxygen_bond_angstrom": 2.574, "share_of_its_oxygens_on_Si": 0.33, "share_of_its_oxygens_on_Hf": 0.67}}, "Si_O_Si_bridges": 43, "oxygens_on_one_Si": 10, "O_O_bonds": 0}, "structure_from_the_learned_potentials": {"cell_angstrom": [10.5, 10.5, 30.0], "elements": "O O O Si O O Si Si O O O O O O Si O O Si Si O O O Si O O Si Si Si Si O O O Si Si O O O O O O O O O Si O Si O O O O O O Si Si Si O Si O Si O Si O O Si O Si Si O O O O O O O Hf O O O Hf O O O Hf O O O O Hf Hf Hf O Hf Hf Hf O Hf Hf O Hf O Hf Hf O O O Hf Hf O O O O O Hf O O O Hf O O O Hf Hf O Hf O Hf Hf O O O O O O O O O Hf O O O O O O O O O Pb Sr Pb Pb Pb O Sr O O O Pb O O Pb", "tags": "0010101110110011100001100000111101010111100011001100110001111111000011002121222112111212221121211121112122122111121222122221211111122211222212121111111111111111", "positions_angstrom": [[1.993, 1.491, 9.082], [4.124, 2.274, 7.685], [0.905, 9.646, 12.325], [9.264, 4.665, 6.16], [8.837, 10.055, 12.833], [5.684, 2.677, 5.653], [4.549, 9.924, 9.795], [3.952, 4.019, 11.429], [8.803, 8.572, 9.964], [8.797, 4.752, 7.715], [8.663, 4.83, 16.474], [10.326, 6.218, 10.086], [2.145, 7.383, 8.145], [10.11, 0.345, 8.837], [6.67, 5.125, 10.949], [8.204, 7.626, 16.339], [3.506, 3.572, 9.912], [0.971, 0.713, 8.074], [4.201, 2.12, 6.079], [4.209, 0.537, 5.717], [8.827, 8.846, 6.17], [4.721, 2.751, 12.113], [8.777, 10.13, 9.412], [0.707, 1.694, 6.791], [6.186, 9.282, 6.15], [2.077, 8.446, 6.912], [9.853, 7.606, 6.48], [4.667, 9.713, 6.538], [5.168, 1.192, 12.046], [2.94, 7.997, 12.462], [7.45, 4.137, 11.927], [6.654, 4.689, 9.35], [0.854, 7.152, 9.109], [8.978, 3.572, 11.591], [7.365, 2.613, 7.784], [10.494, 8.546, 17.031], [4.688, 10.034, 8.126], [3.059, 9.787, 10.425], [9.64, 7.613, 12.271], [1.183, 8.187, 10.29], [4.214, 0.305, 12.972], [10.065, 7.369, 8.106], [2.804, 2.816, 5.506], [7.881, 3.848, 8.702], [5.159, 0.78, 10.452], [8.179, 0.818, 12.117], [1.689, 9.894, 7.517], [1.978, 3.761, 7.783], [7.63, 6.507, 10.823], [9.124, 6.507, 18.614], [3.549, 8.567, 6.237], [7.71, 10.076, 8.173], [2.122, 8.892, 11.445], [9.186, 7.16, 10.813], [2.926, 2.761, 8.652], [8.186, 3.61, 5.487], [1.425, 3.113, 6.398], [5.439, 8.632, 10.197], [9.289, 8.89, 15.982], [8.607, 10.308, 15.981], [8.187, 6.161, 17.151], [8.119, 0.54, 10.52], [6.687, 1.068, 12.631], [10.057, 9.02, 13.022], [9.304, 6.249, 5.744], [7.235, 2.443, 6.162], [7.643, 9.903, 6.563], [7.726, 0.898, 5.871], [8.841, 3.379, 9.937], [10.099, 4.511, 12.141], [0.268, 4.088, 5.827], [0.856, 7.983, 5.929], [8.308, 4.892, 24.46], [9.471, 8.31, 20.801], [1.764, 3.139, 24.084], [0.632, 1.672, 17.193], [8.306, 1.393, 24.456], [0.293, 10.14, 22.699], [9.679, 8.389, 22.985], [6.793, 0.023, 18.642], [9.395, 4.937, 20.837], [0.291, 3.141, 22.697], [3.026, 10.243, 20.348], [1.45, 3.687, 14.983], [3.877, 4.536, 16.99], [3.016, 10.147, 22.501], [3.776, 8.4, 20.842], [1.765, 10.14, 24.086], [1.765, 6.639, 24.08], [7.016, 6.64, 24.088], [4.324, 8.855, 15.737], [2.847, 3.139, 20.428], [4.431, 8.392, 22.983], [2.124, 3.191, 16.804], [3.059, 8.392, 24.452], [7.956, 10.187, 20.293], [7.972, 6.644, 20.418], [4.138, 2.978, 18.885], [7.012, 3.139, 24.085], [6.656, 6.085, 17.771], [8.026, 3.218, 20.32], [0.3, 4.88, 19.144], [0.616, 1.391, 24.512], [1.419, 9.84, 19.224], [3.059, 4.889, 24.451], [9.679, 1.39, 22.985], [0.275, 1.365, 19.199], [5.868, 8.394, 24.513], [5.541, 3.139, 22.695], [1.744, 1.388, 20.627], [9.427, 1.441, 20.857], [4.078, 10.488, 18.636], [5.535, 1.446, 19.199], [3.018, 6.642, 22.497], [1.299, 6.962, 19.341], [5.544, 6.642, 22.698], [4.426, 1.389, 22.985], [0.618, 4.893, 24.51], [3.139, 1.719, 15.806], [8.267, 10.14, 22.502], [7.014, 10.14, 24.085], [9.677, 4.89, 22.985], [8.309, 8.39, 24.458], [5.267, 4.756, 18.656], [0.618, 8.387, 24.511], [2.994, 6.539, 20.379], [10.49, 8.467, 18.978], [4.263, 1.37, 20.887], [1.505, 3.16, 18.91], [9.415, 10.27, 18.926], [6.845, 4.987, 20.26], [8.266, 6.64, 22.502], [0.293, 6.64, 22.691], [5.867, 4.89, 24.509], [6.683, 3.06, 18.582], [1.702, 4.876, 20.633], [4.43, 4.89, 22.981], [5.865, 1.39, 24.511], [3.012, 3.136, 22.498], [3.058, 1.392, 24.46], [4.237, 4.856, 20.733], [8.263, 3.144, 22.501], [4.133, 6.557, 18.719], [5.545, 10.141, 22.692], [6.903, 1.49, 20.705], [6.972, 8.319, 20.146], [6.605, 7.61, 8.805], [8.8, 2.304, 16.55], [1.076, 5.433, 13.508], [4.851, 8.674, 13.607], [2.307, 1.995, 13.714], [9.098, 2.122, 12.327], [5.803, 8.521, 17.748], [9.48, 3.144, 18.906], [10.138, 8.613, 14.56], [1.111, 5.052, 17.332], [2.681, 10.142, 16.608], [2.723, 4.355, 12.361], [5.107, 5.237, 11.32], [2.788, 6.447, 16.746]]}, "structure_after_r2SCAN": {"cell_angstrom": [10.5, 10.5, 30.0], "elements": "O O O Si O O Si Si O O O O O O Si O O Si Si O O O Si O O Si Si Si Si O O O Si Si O O O O O O O O O Si O Si O O O O O O Si Si Si O Si O Si O Si O O Si O Si Si O O O O O O O Hf O O O Hf O O O Hf O O O O Hf Hf Hf O Hf Hf Hf O Hf Hf O Hf O Hf Hf O O O Hf Hf O O O O O Hf O O O Hf O O O Hf Hf O Hf O Hf Hf O O O O O O O O O Hf O O O O O O O O O Pb Sr Pb Pb Pb O Sr O O O Pb O O Pb", "tags": "0010101110110011100001100000111101010111100011001100110001111111000011002121222112111212221121211121112122122111121222122221211111122211222212121111111111111111", "positions_angstrom": [[1.993, 1.491, 9.082], [4.124, 2.274, 7.685], [0.889, 9.785, 12.048], [9.264, 4.665, 6.16], [8.829, 10.051, 12.735], [5.684, 2.677, 5.653], [4.598, 9.947, 9.784], [3.932, 4.071, 11.431], [8.811, 8.573, 9.944], [8.797, 4.752, 7.715], [9.339, 5.576, 15.795], [10.311, 6.208, 10.054], [2.145, 7.383, 8.145], [10.11, 0.345, 8.837], [6.647, 5.132, 10.935], [8.584, 8.274, 16.184], [3.473, 3.6, 9.909], [0.971, 0.713, 8.074], [4.201, 2.12, 6.079], [4.209, 0.537, 5.717], [8.827, 8.846, 6.17], [4.749, 2.8, 12.043], [8.776, 10.136, 9.412], [0.707, 1.694, 6.791], [6.186, 9.282, 6.15], [2.077, 8.446, 6.912], [9.853, 7.606, 6.48], [4.667, 9.713, 6.538], [5.18, 1.239, 12.004], [2.943, 8.126, 12.498], [7.4, 4.127, 11.909], [6.649, 4.696, 9.331], [0.854, 7.152, 9.109], [8.955, 3.621, 11.608], [7.365, 2.613, 7.784], [11.023, 8.998, 16.716], [4.688, 10.034, 8.126], [3.095, 9.786, 10.34], [9.681, 7.658, 12.22], [1.272, 8.096, 10.312], [4.227, 0.315, 12.875], [10.065, 7.369, 8.106], [2.804, 2.816, 5.506], [7.881, 3.848, 8.702], [5.19, 0.82, 10.403], [8.188, 0.852, 12.084], [1.689, 9.894, 7.517], [1.978, 3.761, 7.783], [7.637, 6.504, 10.807], [9.567, 6.904, 18.213], [3.549, 8.567, 6.237], [7.71, 10.076, 8.173], [2.169, 8.945, 11.398], [9.193, 7.148, 10.8], [2.926, 2.761, 8.652], [8.186, 3.61, 5.487], [1.425, 3.113, 6.398], [5.504, 8.668, 10.19], [9.781, 9.384, 15.734], [9.33, 10.877, 15.574], [8.676, 6.679, 16.722], [8.118, 0.582, 10.483], [6.697, 1.114, 12.583], [10.135, 9.116, 12.845], [9.304, 6.249, 5.744], [7.235, 2.443, 6.162], [7.643, 9.903, 6.563], [7.726, 0.898, 5.871], [8.847, 3.425, 9.944], [9.993, 4.613, 12.231], [0.268, 4.088, 5.827], [0.856, 7.983, 5.929], [8.763, 5.32, 24.07], [9.936, 8.694, 20.441], [2.219, 3.568, 23.694], [1.297, 1.903, 16.967], [8.761, 1.821, 24.066], [0.748, 10.569, 22.309], [10.134, 8.818, 22.596], [7.204, 0.427, 18.253], [9.861, 5.355, 20.439], [0.746, 3.57, 22.307], [3.51, 10.663, 19.973], [1.3, 3.724, 14.931], [4.34, 5.0, 16.523], [3.47, 10.575, 22.111], [4.266, 8.82, 20.441], [2.22, 10.568, 23.697], [2.22, 7.067, 23.69], [7.47, 7.068, 23.698], [4.689, 8.963, 15.524], [3.306, 3.566, 20.047], [4.886, 8.82, 22.593], [2.624, 3.596, 16.598], [3.514, 8.82, 24.063], [8.371, 10.617, 19.904], [8.439, 7.058, 20.055], [4.449, 3.357, 18.36], [7.467, 3.568, 23.695], [7.134, 6.392, 17.23], [8.464, 3.66, 19.893], [0.759, 5.315, 18.787], [1.071, 1.819, 24.123], [1.872, 10.225, 18.934], [3.514, 5.318, 24.061], [10.134, 1.818, 22.595], [0.739, 1.726, 18.91], [6.323, 8.822, 24.123], [5.996, 3.567, 22.305], [2.222, 1.795, 20.291], [9.86, 1.898, 20.473], [4.481, 10.932, 18.212], [5.97, 1.88, 18.761], [3.472, 7.07, 22.107], [1.782, 7.359, 18.937], [5.998, 7.07, 22.308], [4.881, 1.818, 22.595], [1.073, 5.321, 24.12], [3.544, 2.247, 15.37], [8.722, 10.569, 22.112], [7.469, 10.569, 23.695], [10.132, 5.319, 22.596], [8.764, 8.818, 24.068], [5.693, 5.163, 18.141], [1.073, 8.816, 24.121], [3.485, 6.951, 19.982], [10.961, 8.863, 18.661], [4.739, 1.817, 20.47], [1.876, 3.571, 18.623], [9.86, 10.652, 18.59], [7.314, 5.443, 19.821], [8.72, 7.069, 22.112], [0.748, 7.068, 22.301], [6.322, 5.318, 24.12], [7.051, 3.519, 18.194], [2.181, 5.314, 20.265], [4.885, 5.318, 22.591], [6.32, 1.818, 24.121], [3.467, 3.564, 22.108], [3.513, 1.82, 24.071], [4.703, 5.246, 20.294], [8.718, 3.572, 22.111], [4.6, 6.988, 18.3], [6.0, 10.57, 22.302], [7.346, 1.934, 20.268], [7.44, 8.73, 19.744], [6.631, 7.598, 8.804], [9.638, 2.837, 16.012], [0.811, 5.613, 13.801], [5.006, 8.718, 13.388], [2.294, 2.267, 13.511], [9.114, 2.154, 12.298], [6.224, 8.88, 17.444], [9.886, 3.572, 18.449], [10.448, 8.771, 14.348], [1.589, 5.396, 16.964], [3.07, 10.635, 16.244], [2.741, 4.418, 12.414], [5.084, 5.29, 11.27], [3.24, 6.972, 16.324]]}, "run_times": ["melt and quench of 2 cells with the learned potential PET-MAD, 64 runs (160 atoms): 2,044 to 4,398 s each on 4 vCPUs (AMD EPYC, Intel Xeon).", "r²SCAN relaxation, 128 runs (160 atoms): 132 to 1,260 s each on 16 vCPUs (AMD EPYC, Intel Xeon).", "HSE06 single point, 4 runs (160 atoms): 402 to 963 s each on 16 vCPUs (AMD EPYC, Intel Xeon)."]}